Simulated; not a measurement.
{"formula": "YbFe2Al10", "space_group": "Cmcm", "property": "orbital make-up of the electronic states", "method": {"name": "r²SCAN, with Löwdin's projections of the states", "program": "our DFT code", "known_error": "In our tests on 61 crystals, our DFT code and VASP agreed within 0.05 eV on a centre and 1 point on a share nine times in ten, but another choice of orbitals often changes a share by 10 to 60% of itself, and typically moves a centre by 0.1 eV, or by 0.3 for an early metal's d and 0.7 for a metal's p."}, "notes": ["Our DFT code projects the states on free atoms' orbitals, made orthogonal by Löwdin's method, and our own script averages over energy, so counts and shares are approximate.", "A shell's centre is the mean energy of the middle 80% of its filled states, over all its element's atoms, and its marks are the means around their 10% and 90% points. Its count includes its share of the bonds, so a formally empty shell has one too.", "Energies are from the Fermi level, and states are counted down to −12 eV, or −17 for Yb 5d and Al 3p. A shell may have gaps between its marks, so its centre is a mean and needn't be a level. Weight in a distant band can pull a mark far out, and the centre too.", "Densities of states are of both spins, and are converged to about 5%, except beside narrow peaks and in dips. Those at the Fermi level are averaged over about 0.1 eV, so beside a steep edge they take in its tail.", "The rest of the states lies in shells that aren't named, such as most elements' outer s, or in no orbital, as between the atoms. Most metals' empty p shells aren't projected on, so their neighbours' counts and shares take in part of that weight.", "The d shell of Yb is wide enough to take in part of the neighbours' states, so its weight in the filled states and at the Fermi level can be too high.", "These states are calculated without spin–orbit coupling, which would split Yb 4f.", "The remaining notes are on the crystal's structure and ground state.", "r²SCAN binds trivalent Yb too weakly, by about 0.6 eV for each Yb atom beyond its usual error, and divalent YbCl₂ by 0.4, in our tests against measurement. It also puts Yb's filled 4f levels too high, which narrows the gap of a compound of divalent Yb or closes it.", "r²SCAN can give a metal moments that are too large, or that the real one lacks, and can choose the wrong order."], "caution": "The crystal's structure or ground state is in some doubt; see the notes after the results.", "values": {"filled_shells": {"Yb 5d": {"electrons_per_atom": 2.3, "centre_eV": -3.33, "lower_mark_eV": -8.1, "upper_mark_eV": -0.6}, "Yb 4f": {"electrons_per_atom": 13.7, "centre_eV": -0.41, "lower_mark_eV": -0.6, "upper_mark_eV": -0.3}, "Fe 3d": {"electrons_per_atom": 7.1, "centre_eV": -1.67, "lower_mark_eV": -3.5, "upper_mark_eV": -0.5}, "Al 3p": {"electrons_per_atom": 2.2, "centre_eV": -4.02, "lower_mark_eV": -8.3, "upper_mark_eV": -1.0}}, "states_at_the_fermi_level_per_eV_per_atom": 0.38, "mean_states_per_eV_per_atom_in_ranges_from_the_fermi_level": {"−1.5 to 0 eV": 1.31, "−0.3 to 0 eV": 0.77, "0 to 0.3 eV": 0.33, "0 to 1.5 eV": 0.35}, "shares_at_the_fermi_level_percent": {"Al 3p": 32, "Fe 3d": 32, "Yb 4f": 18, "Yb 5d": 6, "the rest": 13}, "states_at_the_fermi_level_per_eV_per_atom_of_its_element": {"Yb 5d": 0.28, "Yb 4f": 0.9, "Fe 3d": 0.78, "Al 3p": 0.16}}, "structure": {"cell": {"a": 8.851, "b": 10.118, "c": 8.897}, "sites": [["Yb", "4c", 0, 0.1216, 0.25], ["Fe", "8d", 0.25, 0.25, 0], ["Al", "8e", 0.2268, 0, 0], ["Al", "8f", 0, 0.1575, 0.5962], ["Al", "8f", 0, 0.3744, 0.0478], ["Al", "8g", 0.1527, 0.6275, 0.25], ["Al", "8g", 0.228, 0.3596, 0.25]], "relaxed_in": "r²SCAN", "starting_structure": "a calculated one from the Materials Project"}, "ground_state": {"method": "r²SCAN", "program": "our DFT code", "energy_above_hull_meV_per_atom": 0, "magnetic_order": "antiferromagnetic", "kind_of_order_is_decided_in_this_method": false}, "notes_on_the_results": {"notes": ["Within 1.5 eV of the Fermi level the density of states, per eV and atom and averaged over about 0.1 eV, is highest (4.25) at −0.40 eV. It stays above half of that from −0.53 to −0.28 eV. Within 1.5 eV of the Fermi level it is lowest (0.24) at +0.55 eV.", "The remaining notes are on the crystal's structure and ground state.", "The magnetic order is undecided, since the lowest states are too close to rank with confidence.", "Spin–orbit coupling takes the ground state's density of states at the Fermi level from 0.38 to 0.54 per eV per atom. So large a change may come from a sharp peak, and is then unreliable."]}, "run_times": {"this_property": ["Our DFT code, r²SCAN single point with density of states (52 atoms, 4×4×4 k-mesh, 448-point k-mesh for the density of states, spin-polarised): 11 min on 16 vCPUs (AMD EPYC)."]}}